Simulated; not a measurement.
{"formula": "Ca2RhZrO6", "space_group": "P2_1/c", "property": "band gap", "method": {"name": "HSE06, without phonons or spin–orbit coupling", "program": "dft", "known_error": "In our one test on a magnet of a 4d or 5d metal HSE06's gap was about 2 eV wider than the measured one, and in 44 magnetic insulators of 3d metals it missed by 0.7 eV on average."}, "notes": ["The least direct gap is taken within one spin.", "HSE06's band edges were sought on its k-mesh, at points where the ground state's bands lie at or near their edges, and where its own levels pointed to a narrower gap. So a place that symmetry doesn't fix is usually taken from those bands, and is only rough.", "An atomic sphere holds only a third to three quarters of a 4d or 5d ion's spin.", "Coordinates of k are in the reciprocal axes of the conventional cell.", "The remaining notes are on the crystal's structure and ground state.", "r²SCAN can choose the wrong magnetic order, or give one to a crystal that really has none."], "caution": "Some of these results are doubtful; see the notes after them.", "structure": {"cell": {"a": 5.493, "b": 5.648, "c": 9.513, "beta": 124.97}, "sites": [["Ca", "4e", 0.2333, 0.0525, 0.7493], ["Rh", "2a", 0, 0, 0], ["Zr", "2d", 0.5, 0, 0.5], ["O", "4e", 0.1444, 0.211, 0.4496], ["O", "4e", 0.2415, 0.7037, 0.4475], ["O", "4e", 0.3389, 0.0298, 0.2427]], "relaxed_in": "r²SCAN", "starting_structure": "a calculated one from the Alexandria database"}, "values": {"band_gap_eV": 1.41, "gap_type": "indirect", "valence_top_at": "near k = (0.5, 0.47, 0)", "conduction_bottom_at": "Γ", "least_direct_gap_eV": 1.54, "least_direct_gap_at": "near k = (0.5, 0.39, 0)", "sizes_of_the_largest_moments_within_atomic_spheres_μB": {"Rh": 0.58}}, "ground_state": {"method": "r²SCAN", "program": "dft", "energy_above_hull_meV_per_atom": 34, "band_gap_eV": 0.05, "magnetic_order": "ferromagnetic"}, "notes_on_the_results": {"notes": ["Both edges belong to the minority spin.", "HSE06 can hold up moments and open a false gap in a compound of a 4d or 5d metal that is really a metal, as many ruthenates and molybdates are.", "The remaining notes are on the crystal's structure and ground state.", "The ground state leaves out spin–orbit coupling, which is strong on Rh, and can change or remove the moments, and with them the order and any gap."]}, "run_times": {"this_property": ["HSE06 single point with band energies, 3 runs (20 atoms, 36 k-points, spin-polarised): from 1.7 min (bands at 5 k-points) to 1.9 min (bands at 12 k-points) on 16 vCPUs (AMD EPYC), summing to 5.3 min."]}}